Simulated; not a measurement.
{"formula": "LiH", "space_group": "Fm-3m", "property": "relaxed structure and ground state", "method": {"name": "PBE", "program": "dft", "in_general": "The crystal is relaxed with density functional theory in a plane-wave PAW code, using PBE, a GGA functional, with spin. DFT starts from a learned potential's guess (PET-MAD or PET-OMat) where that lies near the starting structure, and from the starting structure too where the guess goes far. A few collinear magnetic orders are tried wherever a moment survives, and the relaxation keeps the starting symmetry unless such an order lowers it. All this is at 0 K, for perfectly ordered crystals, without zero-point energy, spin–orbit coupling, a Hubbard U or long-range dispersion forces."}, "values": {"volume_Å3_per_atom": 8.04, "density_g_per_cm3": 0.82, "formation_energy_eV_per_atom": -0.416, "band_gap_eV": 2.98, "least_direct_gap_eV": 2.98, "magnetic_order": "none"}, "structure": {"cell": {"a": 4.007}, "sites": [["Li", "4a", 0, 0, 0], ["H", "4b", 0.5, 0.5, 0.5]], "relaxed_in": "PBE", "starting_structure": "a measured one, of the deuterated compound, from the Crystallography Open Database", "before_relaxation": {"space_group": "Fm-3m", "cell": {"a": 4.074}, "sites": [["Li", "4a", 0, 0, 0], ["H", "4b", 0.5, 0.5, 0.5]]}}, "measured": ["Measured at an unlisted temperature: a = 4.074 Å (Wu et al., Acta Crystallographica B, 2007; COD 2102764). That crystal had deuterium in place of hydrogen. The relaxed volume is 4.8% smaller."], "notes_on_the_results": {"notes": ["Relaxed LiH: space group Fm-3m, 2 atoms in the primitive cell, 8.04 Å³ per atom, 0.82 g/cm³", "Neighbours: Li has 6 H at 2.00 Å [LiH₆ octahedron]. H has 6 Li at 2.00 Å. The shortest Li–Li distance is 2.83 Å.", "Formation energy: −0.416 eV per atom, from bcc Li (space group Im-3m) and H₂ molecules.", "Magnetism: no moments survive from a start with parallel spins.", "Band gap (PBE): 2.98 eV, direct, at X."]}, "run_times": {"this_calculation": ["PBE single point, 2 runs (2 atoms): 1 s (8×8×8 k-mesh, spin-polarised) and 1 s (13×13×13 k-mesh) on 4 vCPUs (Intel Xeon).", "PBE relaxation (2 atoms, 8×8×8 k-mesh, 3 steps): 3 s on 4 vCPUs (Intel Xeon).", "PBE single point with band energies, 2 runs (2 atoms, 8×8×8 k-mesh): 1 s (bands at 133 k-points) and 1 s (bands at 12 k-points) on 4 vCPUs (Intel Xeon).", "Together these used 28 vCPU-seconds."]}}